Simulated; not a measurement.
{"formula": "K2NaGaF6", "space_group": "Fm-3m", "property": "elastic stiffness", "method": {"name": "r²SCAN, from the stresses under strains of about 1% with the atoms relaxed, at 0 K", "program": "dft", "known_error": "In our tests of r²SCAN on semiconductors and insulators without moments, the bulk modulus was typically 6% from the measured one (167 crystals), and the shear modulus 4%, mostly too high (57)."}, "notes": ["The constants are the independent ones, in Voigt's notation.", "The first three moduli are a polycrystal's, as Hill's means of Reuss's and Voigt's bounds, and they give the sound speeds and the Debye temperature. The hydrostatic bulk modulus is a single crystal's, in the limit of zero pressure. The minimum conductivity is Cahill's estimate of what vibrations alone would carry in the same solid fully disordered, at high temperature, and isn't the crystal's.", "An elastically stable crystal can still have unstable vibrations.", "The remaining notes are on the crystal's structure and ground state.", "The gap of a halide in r²SCAN is typically 25 to 35% too narrow, by our tests."], "values": {"bulk_modulus_GPa": 52.7, "shear_modulus_GPa": 31.1, "young_modulus_GPa": 78.0, "poisson_ratio": 0.25, "elastically_stable": true, "elastic_constants_GPa": {"C11": 106, "C12": 26.1, "C44": 26.4}, "density_g_per_cm3": 3.42, "hydrostatic_bulk_modulus_GPa": 52.7, "bulk_modulus_bounds_GPa": [52.7, 52.7], "shear_modulus_bounds_GPa": [30.5, 31.8], "universal_anisotropy_index": 0.21, "bulk_over_shear_modulus": 1.69, "young_moduli_along_x_y_z_GPa": [95.5, 95.5, 95.5], "linear_compressibilities_along_x_y_z_per_TPa": [6.33, 6.33, 6.33], "longitudinal_sound_speed_km_per_s": 5.25, "transverse_sound_speed_km_per_s": 3.02, "mean_sound_speed_km_per_s": 3.35, "debye_temperature_K": 416, "minimum_lattice_thermal_conductivity_W_per_m_K": 1.1}, "measured": ["Measured: bulk modulus 51.3 GPa."], "structure": {"cell": {"a": 8.213}, "sites": [["K", "8c", 0.25, 0.25, 0.25], ["Na", "4a", 0, 0, 0], ["Ga", "4b", 0.5, 0.5, 0.5], ["F", "24e", 0.2696, 0, 0]], "relaxed_in": "r²SCAN", "starting_structure": "a calculated one from the Materials Project"}, "ground_state": {"method": "r²SCAN", "program": "dft", "energy_above_hull_meV_per_atom": 0, "magnetic_order": "none"}, "run_times": {"this_property": ["r²SCAN relaxation in a fixed cell for the elastic constants, 2 runs (10 atoms, 5×5×5 k-mesh, 3 steps): 8 to 23 s each on 4 vCPUs (Intel Xeon)."]}}